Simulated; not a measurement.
{"formula": "Ti2MnCoPt2Ga2", "space_group": "P-4m2", "property": "Bader charges", "method": {"name": "r²SCAN, with Bader's analysis of the density", "program": "our DFT code", "known_error": "In our tests on over 100 crystals, our DFT code's and VASP's mean charges of an element differed by 0.01 e in the median, and by about 0.3 e at most, in perchlorates, where our DFT code's match a calculation with all the electrons."}, "notes": ["A Bader charge is not an oxidation state: in a salt it's usually smaller, and in an alloy it also counts how the atoms share the space.", "Our own script averages the atoms' charges, and gives any maximum of the density on a bond between two like atoms of a non-metal or metalloid to those atoms.", "Electrons between the atoms, as in an electride, count as an atom's unless the density has a maximum there.", "The values leave out spin–orbit coupling.", "The remaining notes are on the crystal's structure and ground state.", "r²SCAN puts the magnetic metals Cr, Fe and Co too low in energy beside many of their compounds, so one that has been made can seem unstable, most of all where that element is among its competing phases.", "r²SCAN can give a metal moments that are too large, or that the real one lacks, and can choose the wrong order."], "caution": "The crystal's structure or ground state is in some doubt; see the notes after the results.", "structure": {"cell": {"a": 4.298, "c": 6.208}, "sites": [["Ti", "2g", 0, 0.5, 0.255], ["Mn", "1a", 0, 0, 0], ["Co", "1c", 0.5, 0.5, 0.5], ["Pt", "1b", 0.5, 0.5, 0], ["Pt", "1d", 0, 0, 0.5], ["Ga", "2g", 0, 0.5, 0.7462]], "relaxed_in": "r²SCAN", "starting_structure": "a calculated one from the Open Quantum Materials Database"}, "values": {"mean_charges_e": {"Ti": 1.42, "Mn": 0.24, "Co": -0.19, "Pt": -1.68, "Ga": 0.24}, "mean_basin_volumes_Å3": {"Ti": 9.6, "Mn": 12.7, "Co": 13.3, "Pt": 21.8, "Ga": 13.0}}, "ground_state": {"method": "r²SCAN", "program": "our DFT code", "energy_above_hull_meV_per_atom": 94, "magnetic_order": "ferrimagnetic", "kind_of_order_is_decided_in_this_method": false}, "notes_on_the_results": {"notes": ["The remaining notes are on the crystal's structure and ground state.", "The magnetic order is undecided, since the lowest states are too close to rank with confidence."]}, "run_times": {"this_property": ["Our DFT code, r²SCAN single point with Bader charges (8 atoms, 720 k-points, spin-polarised): 2.6 min on 4 vCPUs (AMD EPYC)."]}}